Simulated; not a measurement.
{"formula": "Ba3Sr3NbO8", "space_group": "R-3m", "property": "lattice thermal conductivity", "of": {"temperature_K": 300}, "method": {"name": "the phonons' Boltzmann equation with three-phonon, four-phonon and isotope scattering but none by electrons or spins, and wave-like tunnelling between branches, on forces from r²SCAN", "program": "The DFT code, phono3py 4.13 and FourPhonon 1.3, with our own scripts for the force constants", "known_error": "In our test on six metals, against the lattice's part in published calculations that have the electrons' scattering, three came within 15% and three were about 2 to 4 times too high, and four carbides and nitrides that we checked for their high values were 4 to 9 times too high."}, "notes": ["Ba and Sr are ordered here on sites with like surroundings, over which a real sample may mix them at random. The conductivity is the ordered model's. Scattering by disorder is left out, so the disordered alloy's may be several times lower, above all where it mixes unlike masses.", "The conductivity is a mean over directions, for the perfect lattice as it is at 0 K, whether or not that survives to this temperature.", "The force constants were fitted to the forces in 84 randomly displaced supercells, without the long-range forces of Born charges, which need a gap.", "The forces are those of the ferromagnetic state that was calculated, at 0 K. Heat that the spins carry is left out, and so is their scattering of phonons. That scattering would lower the lattice's part, above all where the spins are disordered.", "In r²SCAN the crystal has no gap, or one of under 0.1 eV. Heat that electrons carry, which is most of a good metal's, is left out, and so is their scattering of phonons. In our test, InAs, InSb and black phosphorus, whose calculated gaps are under 0.1 eV, came within 13% of their measured conductivities. Cu, TiC and θ-TaN came within 15% of the lattice's part in published calculations that have that scattering, but W was 4 times as high. Al was about 2 to 3.5 times as high as published even without it. TiN, HfN, TaC and NbC, which were checked for their high values, were 4 to 9 times as high as published lattice parts.", "The strongest bonds set the cubic forces' share, which says little of a loosely held atom.", "The carriers' medians are weighted by the heat that each mode carries, and that of the free path needn't be the product of the other two. These medians follow whichever modes still carry the heat, so more scattering can raise them.", "Branches are counted from the lowest at each wavevector.", "The phonons' mesh has 441 wavevectors, and a listed mode's share of the heat is that of all its equivalent wavevectors together. The modes nearest Γ also stand for the longer waves that the mesh misses, so their shares, and those of the lowest frequencies, depend on the mesh.", "Tunnelling between branches is in the conductivity, and is left out of the shares of the heat and of the medians.", "The heat capacity and the diffusivity too are the vibrations' alone.", "The supercells' electrons are smeared by 0.2 eV, which weakens any anomaly that comes from the Fermi surface.", "Wavevectors q are in the reciprocal axes of the conventional cell.", "The remaining notes are on the crystal's structure and ground state.", "Without a U, r²SCAN can turn an insulating oxide or halide with moments into a metal.", "r²SCAN can give a metal moments that are too large, or that the real one lacks, and can choose the wrong order."], "caution": "Some of these results are doubtful; see the notes after them.", "values": {"conductivity_W_per_m_K": 1.4, "conductivity_by_axis_W_per_m_K": {"a": 1.3, "b": 1.3, "c": 1.6}, "isotopically_pure_conductivity_W_per_m_K": 1.4, "conductivity_in_100_nm_grains_W_per_m_K": 1.2, "conductivity_by_axis_within_one_100_nm_grain_W_per_m_K": {"a": 1.2, "b": 1.2, "c": 1.3}, "frequency_below_which_heat_is_carried_in_100_nm_grains_cm-1": {"50%": 59, "90%": 281}, "percent_of_heat_by_the_lowest_three_branches_in_100_nm_grains": 38, "lattice_thermal_diffusivity_mm2_per_s": 0.72, "isochoric_heat_capacity_MJ_per_m3_K": 1.92, "heat_carriers": {"median_free_path_nm": 6.3, "median_speed_km_per_s": 2.0, "median_lifetime_ps": 3.5, "percent_of_heat_capacity_that_carries_half_the_heat": 1.4}, "frequency_below_which_heat_is_carried_cm-1": {"50%": 50, "90%": 272}, "percent_of_heat_by_frequency_cm-1": {"0 to 50": 50, "50 to 100": 27, "100 to 150": 8, "150 to 200": 2, "200 to 250": 1, "250 to 300": 6, "300 to 350": 2, "350 to 400": 2, "over 400": 3}, "percent_of_heat_by_branch": {"1": 4, "2": 20, "3": 18, "4": 15, "5": 6, "6": 9, "7 to 45": 28}, "modes_that_carry_the_most_heat": [{"branch": 4, "at": "q = (0, 0, 1/3)", "equivalent_wavevectors": 2, "frequency_cm-1": 32, "speed_km_per_s": 5.3, "lifetime_ps": 18, "percent_of_heat": 4.8}, {"branch": 2, "at": "q = (1/7, 0, 0)", "equivalent_wavevectors": 6, "frequency_cm-1": 20, "speed_km_per_s": 2.5, "lifetime_ps": 18, "percent_of_heat": 4.2}, {"branch": 4, "at": "q = (1/7, 0, 0)", "equivalent_wavevectors": 6, "frequency_cm-1": 35, "speed_km_per_s": 3.8, "lifetime_ps": 7.6, "percent_of_heat": 3.9}, {"branch": 3, "at": "q = (0, 1/7, 1/3)", "equivalent_wavevectors": 6, "frequency_cm-1": 27, "speed_km_per_s": 2.5, "lifetime_ps": 20, "percent_of_heat": 3.4}, {"branch": 2, "at": "q = (0, 1/7, 1/3)", "equivalent_wavevectors": 6, "frequency_cm-1": 27, "speed_km_per_s": 2.6, "lifetime_ps": 14, "percent_of_heat": 2.7}, {"branch": 2, "at": "q = (1/7, 0, 1/3)", "equivalent_wavevectors": 6, "frequency_cm-1": 27, "speed_km_per_s": 2.5, "lifetime_ps": 14, "percent_of_heat": 2.6}, {"branch": 4, "at": "q = (0, 1/7, 1/3)", "equivalent_wavevectors": 6, "frequency_cm-1": 46, "speed_km_per_s": 3.9, "lifetime_ps": 4.6, "percent_of_heat": 1.9}, {"branch": 2, "at": "q = (0, 0, 1/3)", "equivalent_wavevectors": 2, "frequency_cm-1": 17, "speed_km_per_s": 2.7, "lifetime_ps": 27, "percent_of_heat": 1.8}], "heat_capacity_weighted_anharmonic_linewidth_percent_of_frequency": 6.2, "cubic_forces_at_classical_thermal_displacements_percent_of_harmonic": 22, "four_phonon_percent_of_heat_carrying_phonons_scattering": 9, "tunnelling_percent_of_conductivity": 22}, "structure": {"cell": {"a": 7.274, "c": 18.722}, "sites": [["Ba", "9d", 0.5, 0, 0.5], ["Sr", "9e", 0.5, 0, 0], ["Nb", "3a", 0, 0, 0], ["O", "6c", 0, 0, 0.2573], ["O", "18h", 0.1322, 0.8678, 0.0612]], "relaxed_in": "r²SCAN", "starting_structure": "a calculated one from the Alexandria database"}, "ground_state": {"method": "r²SCAN", "program": "dft", "energy_above_hull_meV_per_atom": 90, "magnetic_order": "ferromagnetic", "kind_of_order_is_decided_in_this_method": false}, "notes_on_the_results": {"notes": ["The conductivity would be 9% higher without four-phonon scattering, and 1% lower in the relaxation-time approximation.", "Our own correction for the longest sound waves, which phono3py's mesh samples poorly, gives 10% of the conductivity.", "The grains' walls are taken to scatter every phonon. The conductivity in grains includes 0.30 W/(m K) of tunnelling, which was calculated again with the walls' scattering added to the modes' widths. The values by axis within one grain include tunnelling.", "Tunnelling isn't calculated again for the mean values without four-phonon scattering and with one isotope of each element, but is held at 0.30 W/(m K).", "By the fitted force constants, the lowest optical mode at Γ is 12 cm⁻¹, moving the atoms mostly perpendicular to c, with 96% of its kinetic energy on Ba; and the lowest mode of the waves that double the cell, at q = (0, 0, 3/2), is 23 cm⁻¹, moving the atoms mostly perpendicular to c, with 99% of its kinetic energy on Ba. Under 40 cm⁻¹ the fit can be off by tens of cm⁻¹, and can hide a weak instability. A mode can be low because its atoms are heavy, so these shares needn't show which atom is held most loosely.", "At 300 K its phonons are strongly damped. Heat then also shifts their frequencies, which is left out, and can change the value by a third or more.", "In its harmonic spectrum, by frozen waves, a mode at Γ or on the zone's boundary is too soft, beside the calculation's noise, to be sure of its frequency or that it's real.", "The remaining notes are on the crystal's structure and ground state.", "The magnetic order is undecided, since no order with opposed spins was tried.", "The ground state's Fermi level lies about 1.0 eV above a gap of about 2.8 eV, with 1 electron between them for every 15 atoms."]}, "run_times": {"this_property": ["Drawing of randomly displaced supercells: 2 s on 4 vCPUs (AMD EPYC).", "r²SCAN single point, 88 runs (spin-polarised): from 63 s (60 atoms, 16 k-points) to 13 min (75 atoms, 16 k-points) on 16 vCPUs, summing to 5.1 h.", "phono3py and FourPhonon, phonon Boltzmann transport with three-phonon scattering and randomly sampled four-phonon processes, after a fit of force constants to given forces (15 atoms, 441 three-phonon q-points): 3.4 min on 16 vCPUs (AMD EPYC).", "Together these used 83 vCPU-hours."]}}